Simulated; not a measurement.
{"formula": "EuPt2Si2", "space_group": "P4/nmm", "property": "orbital make-up of the electronic states", "method": {"name": "r²SCAN, with Löwdin's projections of the states", "program": "our DFT code", "known_error": "In our tests on 61 crystals, our DFT code and VASP agreed within 0.05 eV on a centre and 1 point on a share nine times in ten, but another choice of orbitals often changes a share by 10 to 60% of itself, and typically moves a centre by 0.1 eV, or by 0.3 for an early metal's d and 0.7 for a metal's p."}, "notes": ["Our DFT code projects the states on free atoms' orbitals, made orthogonal by Löwdin's method, and our own script averages over energy, so counts and shares are approximate.", "A shell's centre is the mean energy of the middle 80% of its filled states, over all its element's atoms, and its marks are the means around their 10% and 90% points. Its count includes its share of the bonds, so a formally empty shell has one too.", "Energies are from the Fermi level, and states are counted down to −12 eV, or −17 for Eu 5d and Si 3p. A shell may have gaps between its marks, so its centre is a mean and needn't be a level. Weight in a distant band can pull a mark far out, and the centre too.", "Densities of states are of both spins, and are converged to about 5%, except beside narrow peaks and in dips. Those at the Fermi level are averaged over about 0.1 eV, so beside a steep edge they take in its tail.", "The rest of the states lies in shells that aren't named, such as most elements' outer s, or in no orbital, as between the atoms. Most metals' empty p shells aren't projected on, so their neighbours' counts and shares take in part of that weight.", "The d shell of Eu is wide enough to take in part of the neighbours' states, so its weight in the filled states and at the Fermi level can be too high.", "These states are calculated without spin–orbit coupling, which would split Eu 4f and Pt 5d.", "The remaining notes are on the crystal's structure and ground state.", "r²SCAN puts Eu's filled 4f levels too high, which narrows the gap of a compound of divalent Eu or closes it, and its volume can be 5% too small. It also binds trivalent Eu too weakly, by about 0.6 eV for each Eu atom beyond its usual error, in our test against measurement.", "r²SCAN can choose the wrong magnetic order in a metal."], "caution": "The crystal's structure or ground state is in some doubt; see the notes after the results.", "values": {"filled_shells": {"Eu 5d": {"electrons_per_atom": 2.0, "centre_eV": -3.55, "lower_mark_eV": -9.4, "upper_mark_eV": -0.4}, "Eu 4f": {"electrons_per_atom": 6.7, "centre_eV": -0.35, "lower_mark_eV": -0.6, "upper_mark_eV": -0.2}, "Pt 5d": {"electrons_per_atom": 8.9, "centre_eV": -4.29, "lower_mark_eV": -6.3, "upper_mark_eV": -2.1}, "Si 3p": {"electrons_per_atom": 2.7, "centre_eV": -4.02, "lower_mark_eV": -7.1, "upper_mark_eV": -0.6}}, "states_at_the_fermi_level_per_eV_per_atom": 0.68, "mean_states_per_eV_per_atom_in_ranges_from_the_fermi_level": {"−1.5 to 0 eV": 1.35, "−0.3 to 0 eV": 2.11, "0 to 0.3 eV": 0.48, "0 to 1.5 eV": 0.37}, "shares_at_the_fermi_level_percent": {"Eu 4f": 44, "Si 3p": 19, "Pt 5d": 17, "Eu 5d": 13, "the rest": 8}, "states_at_the_fermi_level_per_eV_per_atom_of_its_element": {"Eu 5d": 0.43, "Eu 4f": 1.48, "Pt 5d": 0.29, "Si 3p": 0.32}}, "structure": {"origin_choice": 2, "cell": {"a": 4.241, "c": 9.887}, "sites": [["Eu", "2c", 0.25, 0.25, 0.2556], ["Pt", "2a", 0.75, 0.25, 0], ["Pt", "2c", 0.25, 0.25, 0.6232], ["Si", "2b", 0.75, 0.25, 0.5], ["Si", "2c", 0.25, 0.25, 0.8695]], "relaxed_in": "r²SCAN", "starting_structure": "a calculated one from the Open Quantum Materials Database"}, "ground_state": {"method": "r²SCAN", "program": "our DFT code", "energy_above_hull_meV_per_atom": 0, "magnetic_order": "antiferromagnetic"}, "notes_on_the_results": {"notes": ["Within 1.5 eV of the Fermi level the density of states, per eV and atom and averaged over about 0.1 eV, is highest (4.26) at −0.35 eV. It stays above half of that from −0.53 to −0.18 eV. Within 1.5 eV of the Fermi level it is lowest (0.29) at the upper end of that range.", "The remaining notes are on the crystal's structure and ground state.", "Spin–orbit coupling takes the ground state's density of states at the Fermi level from 0.68 to 0.96 per eV per atom. So large a change may come from a sharp peak, and is then unreliable."]}, "run_times": {"this_property": ["Our DFT code, r²SCAN single point with density of states (20 atoms, 144 k-points, 847-point k-mesh for the density of states, spin-polarised): 2.2 min on 16 vCPUs (AMD EPYC)."]}}